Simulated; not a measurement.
{"formula": "Na2CaGe6O14", "space_group": "C2", "property": "effective masses", "method": {"name": "r²SCAN without spin–orbit coupling or phonons, as the bare bands' conductivity masses, averaged over each edge's carriers at 300 K", "program": "The DFT code and BoltzTraP2 26.3.1", "known_error": "We have no test on bands as narrow as its holes', whose masses depend strongly on the functional, and whose real carriers often hop as small polarons, while in our tests the electrons' masses of 12 semiconductors were 8% off HSE06's."}, "notes": ["A carrier's mass is the harmonic mean over directions.", "The distance to the next band is the least at one k-point, among the states within 0.1 eV of the edge.", "Values are capped at 50 mₑ. A heavier mass is only rough, and the interpolation's noise can make it far too light.", "Coordinates of k are in the reciprocal axes of the conventional cell.", "The remaining notes are on the crystal's structure and ground state.", "The gap in r²SCAN is typically 20 to 30% too narrow, by our tests."], "values": {"electron_mass_mₑ": 0.4, "electron_masses_by_direction_mₑ": {"at 6° from the normal to the bc plane": 0.41, "across that direction": 0.39}, "electron_density_of_states_mass_mₑ": 0.39, "effective_density_of_conduction_states_at_300_K_per_cm3": 6.1e+18, "conduction_bottom_at": "Γ", "distance_to_the_next_conduction_band_eV": 2.65, "hole_mass_mₑ": 5.8, "hole_masses_by_direction_mₑ": {"along c": 3.5, "along b": 4.3, "along a": "over 50"}, "hole_density_of_states_mass_mₑ": 7.2, "effective_density_of_valence_states_at_300_K_per_cm3": 4.9e+20, "valence_top_at": "zone-boundary point k = (0, 0, 0.5)", "distance_to_the_next_valence_band_eV": 0.01}, "structure": {"cell": {"a": 14.053, "b": 8.228, "c": 4.851, "beta": 90.16}, "sites": [["Na", "4c", 0.2102, 0, -0.0025], ["Ca", "2a", 0, 0.6283, 0], ["Ge", "2a", 0, 0.2079, 0], ["Ge", "2b", 0, 0.9674, 0.5], ["Ge", "4c", 0.1235, 0.3365, 0.5047], ["Ge", "4c", 0.1642, 0.7123, 0.5217], ["O", "4c", 0.0443, 0.3806, 0.2338], ["O", "4c", 0.0641, 0.0622, 0.237], ["O", "4c", 0.0736, 0.8288, 0.6859], ["O", "4c", 0.1077, 0.1936, 0.7671], ["O", "4c", 0.1461, 0.5211, 0.6867], ["O", "4c", 0.1537, 0.706, 0.1758], ["O", "4c", 0.2314, 0.2941, 0.3315]], "relaxed_in": "r²SCAN", "starting_structure": "a calculated one from the Materials Project"}, "ground_state": {"method": "r²SCAN", "program": "dft", "energy_above_hull_meV_per_atom": 11, "magnetic_order": "none"}, "notes_on_the_results": {"notes": ["Holes, whose edge lies at the zone-boundary point k = (0, 0, 0.5): 3.55 mₑ along c, 4.32 along b and 270 along a, with a harmonic mean of 5.80. Their density-of-states mass, with all bands and valleys, is 7.21 mₑ. At the edge's own wavevector, the next band lies 0.06 eV lower. Among the states within 0.1 eV of the edge, that vertical distance falls to about 0.01 eV."]}, "run_times": {"this_property": ["r²SCAN single point with band energies, 6 runs (23 atoms, 36 k-points): from 13 s (bands at 48 k-points) to 65 s (bands at 265 k-points) on 16 vCPUs (Intel Xeon), summing to 4.0 min.", "r²SCAN single point with band energies (23 atoms, 36 k-points, bands at 1 k-point): 29 s on 4 vCPUs (Intel Xeon).", "BoltzTraP2, band interpolation and Boltzmann transport (23 atoms, 6 bands, 455 irreducible k-points): 22 s on 4 vCPUs (AMD EPYC).", "Together these used 67 vCPU-minutes."]}}